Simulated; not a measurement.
{"formula": "Sr2CuF8", "space_group": "P-1", "property": "a calculation that gave no result", "of": {"calculation": "the spins' linear response", "settings": {"transition": "Curie", "functional": "r2SCAN"}}, "method": {"name": "the spins' linear response, for the crystal as relaxed in r²SCAN", "program": "dft"}, "notes": ["The remaining notes are on the crystal's structure and ground state.", "Where the moments lie on non-metals, the gap in r²SCAN can be far narrower than a hybrid functional's.", "r²SCAN can choose the wrong magnetic order, or give one to a crystal that really has none."], "caution": "The crystal's structure or ground state is in some doubt; see the notes after the results.", "structure": {"cell": {"a": 4.546, "b": 4.897, "c": 7.328, "alpha": 71.6, "beta": 76.77, "gamma": 82.43}, "sites": [["Sr", "2i", 0.3426, 0.4345, 0.3074], ["Cu", "1a", 0, 0, 0], ["F", "2i", 0.2304, 0.694, 0.962], ["F", "2i", 0.1874, 0.3838, 0.6692], ["F", "2i", 0.3093, 0.9198, 0.5055], ["F", "2i", 0.7576, -0.0401, 0.8575]], "relaxed_in": "r²SCAN", "starting_structure": "a calculated one from the Alexandria database"}, "ground_state": {"method": "r²SCAN", "program": "dft", "energy_above_hull_meV_per_atom": 87, "magnetic_order": "ferromagnetic", "kind_of_order_is_decided_in_this_method": false}, "notes_on_the_results": {"notes": ["The calculation in r²SCAN gave no ordering temperature. The response couldn't be completed, as happens where a moment dies on the finer mesh or the state is unstable, so there are no values.", "The remaining notes are on the crystal's structure and ground state.", "The crystal's relaxation moved far from the starting structure.", "Started from a learned potential's guess instead, DFT relaxes the crystal into another form, with space group P-1 and 12.85 Å³ per atom, which is 63 meV per atom lower, and which the energy above the hull doesn't count.", "The magnetic order is undecided, since the lowest states are too close to rank with confidence.", "The gap depends on the order: in r²SCAN and on the same k-points, another state, with opposed spins and no net moment, has a gap that is 0.06 eV wider."]}, "run_times": {"this_calculation": ["r²SCAN single point (11 atoms, 120 k-points, spin-polarised, light settings): 10 s on 16 vCPUs (Intel Xeon).", "r²SCAN single point with exchange couplings, stopped by an error (11 atoms, 144 k-points, spin-polarised): 66 s on 16 vCPUs (Intel Xeon).", "Together these used 20 vCPU-minutes."]}}